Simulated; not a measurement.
{"formula": "LaRh3SnB", "space_group": "Cmcm", "property": "relaxed structure and formation energy", "method": {"name": "r²SCAN", "program": "dft", "known_error": "On alloys and other crystals with few anions or none in our tests, it missed measured formation enthalpies by 0.05 eV per atom and volumes by 1.5% on average. Its competing phases and elements may have used any of our builds. Put on one zero, their energies agreed within 0.13 meV per atom in nine of ten, but about one magnetic run in fifty ended in another state."}, "notes": ["A learned potential took the relaxation's first steps, and DFT finished it. No distortion of lower symmetry was looked for, except any that an order of spins or orbitals brings, so the crystal may be unstable against one.", "The values with spin–orbit coupling rest on a further run, with no atom moved. All the others leave it out.", "The hull is built from a list of measured and predicted phases of these elements, in the same method. Most of those were relaxed by a learned potential and then loosely by DFT, which in a few left the potential's cell as it was.", "In our tests the cohesive energies of 22 transition metals missed by 0.4 eV per atom on average, and a compound carries its elements' errors in proportion.", "The states at the Fermi level are averaged over about 0.1 eV.", "A label such as Rh1 counts that element's sites, in the structure's order.", "Our list of phases has no other structure of this formula, so none was compared.", "r²SCAN puts grey tin, the reference for Sn, about 0.1 eV per atom too far below white tin, the metal (against the real difference in Mehl et al., arXiv:2010.07168). So a metal's formation energy can be about 0.1 eV too high for each Sn atom, as our fit to measured intermetallics also finds, with a wide scatter. That changes its energy above the hull only where elemental Sn is a competing phase."], "structure": {"cell": {"a": 5.896, "b": 12.789, "c": 5.891}, "sites": [["La", "4c", 0, 0.2478, 0.25], ["Rh", "4c", 0, 0.6827, 0.25], ["Rh", "8e", 0.2639, 0, 0], ["Sn", "4c", 0, 0.8826, 0.25], ["B", "4c", 0, 0.5219, 0.25]], "relaxed_in": "r²SCAN", "before_relaxation": {"source": "a calculated one from the Alexandria database", "space_group": "Cmcm", "cell": {"a": 5.904, "b": 12.885, "c": 5.934}, "sites": [["La", "4c", 0, 0.2455, 0.25], ["Rh", "4c", 0, 0.6797, 0.25], ["Rh", "8e", 0.2613, 0, 0], ["Sn", "4c", 0, 0.8796, 0.25], ["B", "4c", 0, 0.519, 0.25]]}}, "values": {"formation_energy_eV_per_atom": -0.671, "energy_above_hull_meV_per_atom": 86, "cohesive_energy_eV_per_atom": 5.62, "band_gap_eV": 0.0, "states_at_fermi_level_per_eV_per_atom": 0.36, "unenhanced_sommerfeld_coefficient_mJ_per_K2_per_mol_of_atoms": 0.85, "density_g_per_cm3": 8.63, "volume_Å3_per_atom": 18.51, "magnetic_order": "none", "formation_energy_with_spin_orbit_eV_per_atom": -0.668, "band_gap_with_spin_orbit_eV": 0.0, "states_at_fermi_level_with_spin_orbit_per_eV_per_atom": 0.36, "dimensions_of_bonding": 3, "is_polar": false, "nearest_neighbours_Å": {"Rh–B": 2.05, "Rh–Sn": 2.56, "La–Rh": 3.06}, "neighbours": {"La": "4 Rh (2 at 3.06 and 2 at 3.08 Å), 4 Sn (2 at 3.39 and 2 at 3.42 Å) and 1 B at 3.51 Å [4 more B at 4.13 to 4.17 Å]", "Rh1": "1 B at 2.06 Å, 1 Sn at 2.56 Å (B–Rh–Sn 180°), 4 La (2 at 3.06 and 2 at 3.08 Å) and 4 Rh at 3.09 Å", "Rh2": "2 B at 2.05 Å (94° apart), 2 Sn at 2.62 Å and 6 Rh at 2.78 to 3.11 Å", "Sn": "5 Rh (1 at 2.56 and 4 at 2.62 Å) and 4 La (2 at 3.39 and 2 at 3.42 Å)", "B": "5 Rh (4 at 2.05 and 1 at 2.06 Å) and 1 La at 3.51 Å"}, "lowest_mixture_of_other_formulas": [{"formula": "La2Rh9B6", "space_group": "P6/mmm", "share_of_atoms": 0.436, "formation_energy_eV_per_atom": -0.709, "structure_is_from": "the Materials Project"}, {"formula": "LaRh3Sn2", "space_group": "P6mm", "share_of_atoms": 0.385, "formation_energy_eV_per_atom": -0.762, "structure_is_by_analogy": true}, {"formula": "LaRhSn", "space_group": "P-62m", "share_of_atoms": 0.115, "formation_energy_eV_per_atom": -0.937, "structure_is_from": "the Materials Project"}, {"formula": "LaRh3B", "space_group": "Pm-3m", "share_of_atoms": 0.064, "formation_energy_eV_per_atom": -0.733, "structure_is_from": "the Materials Project"}], "energy_above_that_mixture_meV_per_atom": 86}, "notes_on_the_results": {"notes": ["The formation energy is relative to double hcp La, fcc Rh, grey Sn and α-rhombohedral B.", "No lower state came from starting with parallel spins."]}, "run_times": {"relaxation_and_ground_state": ["The learned potential PET-MAD, first guess at the structure, which DFT may not use (12 atoms): 10 s on 4 vCPUs (AMD EPYC).", "r²SCAN single point, 4 runs (12 atoms): from 23 s (144 k-points, light settings) to 44 s (144 k-points, spin-polarised, light settings) on 4 vCPUs (Intel Xeon), summing to 2.3 min.", "r²SCAN single point (12 atoms, 420 k-points): 31 s on 16 vCPUs (Intel Xeon).", "r²SCAN relaxation (12 atoms, 200 k-points, 6 steps): 23 s on 16 vCPUs (Intel Xeon).", "r²SCAN single point with band energies (12 atoms, 200 k-points, bands at 186 k-points): 10 s on 16 vCPUs (AMD EPYC).", "r²SCAN single point with density of states (12 atoms, 90 k-points, 720-point k-mesh for the density of states): 18 s on 16 vCPUs (Intel Xeon).", "r²SCAN+SOC single point with density of states (12 atoms, 90 k-points, 720-point k-mesh for the density of states): 67 s on 16 vCPUs (Intel Xeon).", "Together these used 50 vCPU-minutes."]}}